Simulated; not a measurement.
{"formula": "SbOF3", "space_group": "P-1", "property": "point defect", "of": {"defect": "interstitial F"}, "method": {"name": "HSE06 supercell at one k-point, with the atoms held where r²SCAN+rVV10 left them after a search in PBEsol, and corrected for its size", "program": "VASP 6.6.1, with our DFT code for the band gap and the permittivities, and pydefect 0.10.1 for the correction"}, "notes": ["Charges from +1 to −1 were calculated, in a supercell of 60 atoms whose images lie 9.6 Å apart. There, at one mean-value k-point, away from Γ, VASP relaxed nine defect structures with PBEsol, and then, with r²SCAN+rVV10, the best at each charge that the defect held. A relaxation stops, often at its first step in the second functional, once it is predicted to gain under 4 meV more in the first or 8 meV in the second, and that gain is counted. One that runs out of steps may have up to 50 meV left. The size correction (after Kumagai and Oba) uses a static permittivity of 2.9 to 7.2 by axis.", "VASP then ran HSE06 on three of the defect's structures and on the perfect cell, with the atoms held. Those are the states that were stable in r²SCAN or might become so, and the hybrid hasn't tested any other charge. The valence-band top is the perfect cell's highest level, moved by r²SCAN's step from its k-point to the true top, and the gap of 4.9 eV is HSE06's by our DFT code. These values leave out spin–orbit coupling, which hardly changes the ground state's gap.", "Only its likeliest places were calculated, so a lower one may have been missed. Only the nearest neighbours are listed, so longer bonds may be left out.", "The remaining notes are on the crystal's structure and ground state.", "The gap of a halide in r²SCAN+rVV10 is typically 25 to 35% too narrow, by our tests."], "caution": "Some of these results are doubtful; see the notes after them.", "values": {"host_band_gap_eV": 4.9, "stable_charges": [1, -1], "further_charges_may_be_stable": true, "transition_levels": [{"charges": "+1/-1", "above_valence_band_eV": 1.96, "below_conduction_band_eV": 2.94}]}, "structure": {"cell": {"a": 5.428, "b": 7.787, "c": 8.277, "alpha": 95.44, "beta": 115.02, "gamma": 100.42}, "sites": [["Sb", "2i", 0.0284, 0.0281, 0.2103], ["Sb", "2i", 0.0877, 0.3159, 0.5736], ["O", "2i", 0.0314, 0.7688, 0.6785], ["O", "2i", 0.1288, 0.8903, 0.3969], ["F", "2i", 0.0641, 0.8587, 0.0159], ["F", "2i", 0.184, 0.4475, 0.8003], ["F", "2i", 0.2336, 0.559, 0.5192], ["F", "2i", 0.3437, 0.1038, 0.9061], ["F", "2i", 0.4011, 0.1293, 0.2699], ["F", "2i", 0.4458, 0.2766, 0.6463]], "relaxed_in": "r²SCAN+rVV10", "starting_structure": "a calculated one from the Alexandria database"}, "ground_state": {"method": "r²SCAN+rVV10", "program": "our DFT code", "energy_above_hull_meV_per_atom": 33, "magnetic_order": "none"}, "notes_on_the_results": {"notes": ["As the Fermi level rises through the gap, the defect's charge goes from +1 to −1. (+1/−1) lies 1.96 eV above the valence-band top and 2.94 eV below the conduction-band bottom. It takes more than one electron at once, but there the charge 0 lies 0.03 eV higher, so near that a negative U isn't shown.", "Counting from the valence-band top, the study from r²SCAN+rVV10's energies, in the same gap, has (+1/0) at 1.80 eV; (0/−1) at 2.02 eV.", "At a charge of −1, it has 1 Sb at 1.90 Å, and one F atom has moved 1.1 Å away from it. At a charge of +1, it has 1 O at 1.45 Å.", "At a charge of +1, HSE06 leaves a force of 1.2 eV/Å, net of any in the perfect cell, on an atom, so that state might gain up to some tenths of an eV by relaxing.", "HSE06 often makes so wide a gap too narrow, by a few tenths of an eV or, in the widest, by over 2 eV, so levels may lie further from one edge or both than is given, and one just inside the true gap may be missed.", "The remaining notes are on the crystal's structure and ground state.", "The crystal's relaxation moved far from the starting structure.", "Another structure of this formula, one built by analogy with a form of IOF₃, in space group P2_12_12_1, whose strongest bonds, judged by their lengths, form a three-dimensional network, lies 27 meV per atom below the crystal."], "on_the_method": {"known_error": "This sort of defect wasn't checked systematically, but donors' levels deeper than 0.1 eV were 0.3 eV from measured ones on average, and anion vacancies' 0.5 eV."}}, "run_times": {"this_property": ["Our DFT code, r²SCAN single point (20 atoms, 40 k-points): 17 s on 4 vCPUs (AMD EPYC).", "Our DFT code, r²SCAN single point (20 atoms, 140 k-points): 16 s on 16 vCPUs (AMD EPYC).", "Our DFT code, r²SCAN single point with band energies, 2 runs (20 atoms, 40 k-points): 8 s (bands at 14 k-points) and 24 s (bands at 128 k-points) on 16 vCPUs (AMD EPYC).", "Our DFT code, HSE06 single point with band energies (20 atoms, 18 k-points, bands at 1 k-point): 51 s on 16 vCPUs (AMD EPYC).", "Our DFT code, r²SCAN single point with band energies (20 atoms, 72 k-points, bands at 4 k-points): 8 s on 16 vCPUs (AMD EPYC).", "Our DFT code, r²SCAN DFPT Γ-point phonons, permittivity and Born charges with their ground state (20 atoms, 40 k-points, further k-points of its own for the field's response): 82 s on 16 vCPUs (Intel Xeon).", "pydefect, finite-size charge corrections, 11 runs: 2 to 3 s each on 4 vCPUs (AMD EPYC), summing to 24 s.", "Its runs, timed or not, include those on the perfect crystal, and the semilocal search for the defect's structures."]}}